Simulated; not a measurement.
{"material": "amorphous Ho₀.₆Ge₀.₄O₁.₇ on 4H-SiC", "family": "amorphous insulators on GaN and silicon carbide", "design": {"channel": "4H-SiC", "host": "Ho", "guest": "Ge", "share": 0.4, "nitrogen": 0}, "what": "one periodic stack of amorphous Ho₀.₆Ge₀.₄O₁.₇ and 4H-SiC(0001), with two interfaces", "formula": "Ho22C120Ge15H24O75Si120", "method": "Quenched from the melt with the learned potential PET-MAD, and partly relaxed in r²SCAN (our DFT code) with the channel's inner planes held. The barriers use this stack's line-up, HSE06 edges for the channel, and dielectric-dependent PBE0 edges for the vibrating glass. The channel is two mirrored halves, whose backs are capped with hydrogen and face each other across a gap.", "check_against_measurements": {"summary": "Barriers for holes were compared with 18 photoemission values from three groups, mostly of simple oxides on GaN. A change of insulator within one group's values was 0.63 eV off, against 1.03 eV for predicting no change, but among the metal oxides alone it was hardly better than predicting no change. Barriers for electrons failed the same check (1.6 eV off, no better than no change), and oxynitrides, the interface's own dipole and the other properties are unchecked.", "properties": {"barrier for holes": {"bar": "missed, with an error in a change of 0.63 eV, where 0.5 was allowed and predicting no change gives 1.03", "least_change_taken_as_resolved": "0.65 eV"}}, "failed": {"barrier for electrons": "an error in a change of 1.63 eV, against a bar of 0.50 and 1.60 for predicting no change"}}, "known_limit": "Against 12 measured cases on GaN and SiC, ten of this method's conduction edges were within about 0.8 eV, as often high as low. MgO's was about 3 eV too low, and that of an oxide of Al and Ti 1.5 eV too high. So a change in the barrier for electrons between insulators was no better than predicting none. Where our DFT code holds a lanthanide's 4f shell in the core, it uses pslibrary's PAW files with an added f projector. That projector was set by agreement with VASP, so a repeat in VASP isn't wholly independent.", "caveats": ["The learned potential treated Ho as Y. DFT has Ho with its 4f shell in the core, so the edges leave out any 4f levels.", "By our own rule, a cell is partly crystallised if its cations' strongest Bragg peak is over half a perfect crystal's. Glassy ones have 0.15 to 0.4 of it, and some lie between.", "The hybrid's gaps of these glasses can miss those of real films by about 2 eV either way. Silica's is 9.9 eV against a measured 8.9 (Afanas'ev and Stesmans, 2000), and MgO's barriers on GaN are 2.3 eV for holes and 0.1 for electrons, against a measured 1.2 and 2.8 (Supardan and colleagues, 2019)."], "quench_ps": 13.8, "partly_crystallised": false, "strongest_bragg_peak_of_the_cations": 0.246, "barriers_ev": {"electrons": -0.18, "holes": 2.7}, "r2scan_gap_at_one_k_point_ev": 2.227, "largest_force_left_ev_angstrom": 0.198, "structure_from_learned_potential": {"lattice_angstrom": [[9.228, 5.328, 0.0], [-9.228, 5.328, 0.0], [0.0, 0.0, 45.411]], "sites_fractional": [["Si", 0.0043, 0.5062, 0.6047], ["Si", 0.1711, 0.8367, 0.6027], ["Si", 0.9987, 0.0014, 0.6066], ["Si", 0.1664, 0.3424, 0.6042], ["Si", 0.3362, 0.6715, 0.6028], ["Si", 0.3327, 0.1648, 0.6013], ["Si", 0.4943, 0.4977, 0.6043], ["Si", 0.6631, 0.8349, 0.6049], ["Si", 0.5015, 0.0046, 0.6025], ["Si", 0.6657, 0.3317, 0.6032], ["Si", 0.8289, 0.6667, 0.6039], ["Si", 0.8345, 0.1682, 0.6035], ["C", 0.1674, 0.6686, 0.5891], ["C", 0.3348, 0.0019, 0.5881], ["C", 0.1648, 0.1692, 0.5916], ["C", 0.3333, 0.5022, 0.5892], ["C", 0.502, 0.8385, 0.5894], ["C", 0.5001, 0.3338, 0.5896], ["C", 0.6624, 0.6667, 0.5907], ["C", 0.8336, 0.9993, 0.591], ["C", 0.6685, 0.1692, 0.589], ["C", 0.833, 0.5006, 0.5909], ["C", 0.9989, 0.8354, 0.591], ["C", 1.0, 0.3376, 0.5899], ["Si", 0.1664, 0.6664, 0.548], ["Si", 0.3337, 0.0, 0.5473], ["Si", 0.1655, 0.1668, 0.5487], ["Si", 0.3332, 0.5002, 0.5481], ["Si", 0.5007, 0.8344, 0.548], ["Si", 0.5003, 0.3336, 0.5479], ["Si", 0.6656, 0.6668, 0.5486], ["Si", 0.8335, 0.9993, 0.5488], ["Si", 0.6671, 0.1673, 0.5478], ["Si", 0.8334, 0.4998, 0.5485], ["Si", 0.9994, 0.834, 0.5488], ["Si", 0.0003, 0.3347, 0.5483], ["C", 0.1667, 0.5, 0.5343], ["C", 0.3333, 0.8333, 0.5343], ["C", 0.1667, 1.0, 0.5343], ["C", 0.3333, 0.3333, 0.5343], ["C", 0.5, 0.6667, 0.5343], ["C", 0.5, 0.1667, 0.5343], ["C", 0.6667, 0.5, 0.5343], ["C", 0.8333, 0.8333, 0.5343], ["C", 0.6667, 1.0, 0.5343], ["C", 0.8333, 0.3333, 0.5343], ["C", 0.0, 0.6667, 0.5343], ["C", 0.0, 0.1667, 0.5343], ["Si", 0.1667, 0.5, 0.4926], ["Si", 0.3333, 0.8333, 0.4926], ["Si", 0.1667, 1.0, 0.4926], ["Si", 0.3333, 0.3333, 0.4926], ["Si", 0.5, 0.6667, 0.4926], ["Si", 0.5, 0.1667, 0.4926], ["Si", 0.6667, 0.5, 0.4926], ["Si", 0.8333, 0.8333, 0.4926], ["Si", 0.6667, 1.0, 0.4926], ["Si", 0.8333, 0.3333, 0.4926], ["Si", 0.0, 0.6667, 0.4926], ["Si", 0.0, 0.1667, 0.4926], ["C", 0.1667, 0.6667, 0.4787], ["C", 0.3333, 0.0, 0.4787], ["C", 0.1667, 0.1667, 0.4787], ["C", 0.3333, 0.5, 0.4787], ["C", 0.5, 0.8333, 0.4787], ["C", 0.5, 0.3333, 0.4787], ["C", 0.6667, 0.6667, 0.4787], ["C", 0.8333, 0.0, 0.4787], ["C", 0.6667, 0.1667, 0.4787], ["C", 0.8333, 0.5, 0.4787], ["C", 0.0, 0.8333, 0.4787], ["C", 0.0, 0.3333, 0.4787], ["Si", 0.1667, 0.6667, 0.4371], ["Si", 0.3333, 0.0, 0.4371], ["Si", 0.1667, 0.1667, 0.4371], ["Si", 0.3333, 0.5, 0.4371], ["Si", 0.5, 0.8333, 0.4371], ["Si", 0.5, 0.3333, 0.4371], ["Si", 0.6667, 0.6667, 0.4371], ["Si", 0.8333, 0.0, 0.4371], ["Si", 0.6667, 0.1667, 0.4371], ["Si", 0.8333, 0.5, 0.4371], ["Si", 0.0, 0.8333, 0.4371], ["Si", 0.0, 0.3333, 0.4371], ["C", 1.0, 0.5, 0.4234], ["C", 0.1667, 0.8333, 0.4234], ["C", 0.0, 0.0, 0.4234], ["C", 0.1667, 0.3333, 0.4234], ["C", 0.3333, 0.6667, 0.4234], ["C", 0.3333, 0.1667, 0.4234], ["C", 0.5, 0.5, 0.4234], ["C", 0.6667, 0.8333, 0.4234], ["C", 0.5, 1.0, 0.4234], ["C", 0.6667, 0.3333, 0.4234], ["C", 0.8333, 0.6667, 0.4234], ["C", 0.8333, 0.1667, 0.4234], ["Si", 1.0, 0.5, 0.3817], ["Si", 0.1667, 0.8333, 0.3817], ["Si", 0.0, 0.0, 0.3817], ["Si", 0.1667, 0.3333, 0.3817], ["Si", 0.3333, 0.6667, 0.3817], ["Si", 0.3333, 0.1667, 0.3817], ["Si", 0.5, 0.5, 0.3817], ["Si", 0.6667, 0.8333, 0.3817], ["Si", 0.5, 1.0, 0.3817], ["Si", 0.6667, 0.3333, 0.3817], ["Si", 0.8333, 0.6667, 0.3817], ["Si", 0.8333, 0.1667, 0.3817], ["C", 0.1667, 0.6667, 0.3678], ["C", 0.3333, 0.0, 0.3678], ["C", 0.1667, 0.1667, 0.3678], ["C", 0.3333, 0.5, 0.3678], ["C", 0.5, 0.8333, 0.3678], ["C", 0.5, 0.3333, 0.3678], ["C", 0.6667, 0.6667, 0.3678], ["C", 0.8333, 0.0, 0.3678], ["C", 0.6667, 0.1667, 0.3678], ["C", 0.8333, 0.5, 0.3678], ["C", 0.0, 0.8333, 0.3678], ["C", 0.0, 0.3333, 0.3678], ["H", 0.1667, 0.6667, 0.3442], ["H", 0.3333, 0.0, 0.3442], ["H", 0.1667, 0.1667, 0.3442], ["H", 0.3333, 0.5, 0.3442], ["H", 0.5, 0.8333, 0.3442], ["H", 0.5, 0.3333, 0.3442], ["H", 0.6667, 0.6667, 0.3442], ["H", 0.8333, 0.0, 0.3442], ["H", 0.6667, 0.1667, 0.3442], ["H", 0.8333, 0.5, 0.3442], ["H", 0.0, 0.8333, 0.3442], ["H", 0.0, 0.3333, 0.3442], ["Si", 0.0029, 0.5006, 0.999], ["Si", 0.1629, 0.8358, 0.9977], ["Si", 0.0033, 0.0076, 0.9995], ["Si", 0.168, 0.3389, 0.0017], ["Si", 0.3366, 0.6694, 0.0003], ["Si", 0.3337, 0.1718, 0.997], ["Si", 0.5029, 0.4971, 0.0008], ["Si", 0.6732, 0.8391, 0.0018], ["Si", 0.5026, 0.0002, 0.999], ["Si", 0.666, 0.3282, 0.9991], ["Si", 0.8284, 0.6628, 0.999], ["Si", 0.8374, 0.1683, 0.0006], ["C", 0.1683, 0.6704, 0.0127], ["C", 0.3332, 0.0023, 0.0113], ["C", 0.17, 0.1713, 0.0134], ["C", 0.3374, 0.5033, 0.014], ["C", 0.5017, 0.8351, 0.0139], ["C", 0.5009, 0.3308, 0.0136], ["C", 0.6664, 0.6665, 0.0143], ["C", 0.8384, 0.004, 0.015], ["C", 0.6675, 0.1651, 0.0138], ["C", 0.8338, 0.4982, 0.0123], ["C", 0.9975, 0.8343, 0.0124], ["C", 0.0016, 0.3366, 0.0147], ["Si", 0.1668, 0.6676, 0.0548], ["Si", 0.3332, 0.0007, 0.0542], ["Si", 0.1674, 0.1672, 0.0552], ["Si", 0.3343, 0.5008, 0.0556], ["Si", 0.5, 0.8338, 0.0555], ["Si", 0.4999, 0.3322, 0.0552], ["Si", 0.6668, 0.6664, 0.0556], ["Si", 0.8346, 0.0008, 0.0558], ["Si", 0.6665, 0.1663, 0.0552], ["Si", 0.8334, 0.4995, 0.0547], ["Si", 0.9994, 0.8334, 0.0547], ["Si", 0.0, 0.334, 0.0557], ["C", 0.1667, 0.5, 0.0692], ["C", 0.3333, 0.8333, 0.0692], ["C", 0.1667, 1.0, 0.0692], ["C", 0.3333, 0.3333, 0.0692], ["C", 0.5, 0.6667, 0.0692], ["C", 0.5, 0.1667, 0.0692], ["C", 0.6667, 0.5, 0.0692], ["C", 0.8333, 0.8333, 0.0692], ["C", 0.6667, 1.0, 0.0692], ["C", 0.8333, 0.3333, 0.0692], ["C", 0.0, 0.6667, 0.0692], ["C", 0.0, 0.1667, 0.0692], ["Si", 0.1667, 0.5, 0.1109], ["Si", 0.3333, 0.8333, 0.1109], ["Si", 0.1667, 1.0, 0.1109], ["Si", 0.3333, 0.3333, 0.1109], ["Si", 0.5, 0.6667, 0.1109], ["Si", 0.5, 0.1667, 0.1109], ["Si", 0.6667, 0.5, 0.1109], ["Si", 0.8333, 0.8333, 0.1109], ["Si", 0.6667, 1.0, 0.1109], ["Si", 0.8333, 0.3333, 0.1109], ["Si", 0.0, 0.6667, 0.1109], ["Si", 0.0, 0.1667, 0.1109], ["C", 0.1667, 0.6667, 0.1248], ["C", 0.3333, 0.0, 0.1248], ["C", 0.1667, 0.1667, 0.1248], ["C", 0.3333, 0.5, 0.1248], ["C", 0.5, 0.8333, 0.1248], ["C", 0.5, 0.3333, 0.1248], ["C", 0.6667, 0.6667, 0.1248], ["C", 0.8333, 0.0, 0.1248], ["C", 0.6667, 0.1667, 0.1248], ["C", 0.8333, 0.5, 0.1248], ["C", 0.0, 0.8333, 0.1248], ["C", 0.0, 0.3333, 0.1248], ["Si", 0.1667, 0.6667, 0.1663], ["Si", 0.3333, 0.0, 0.1663], ["Si", 0.1667, 0.1667, 0.1663], ["Si", 0.3333, 0.5, 0.1663], ["Si", 0.5, 0.8333, 0.1663], ["Si", 0.5, 0.3333, 0.1663], ["Si", 0.6667, 0.6667, 0.1663], ["Si", 0.8333, 0.0, 0.1663], ["Si", 0.6667, 0.1667, 0.1663], ["Si", 0.8333, 0.5, 0.1663], ["Si", 0.0, 0.8333, 0.1663], ["Si", 0.0, 0.3333, 0.1663], ["C", 1.0, 0.5, 0.1801], ["C", 0.1667, 0.8333, 0.1801], ["C", 0.0, 0.0, 0.1801], ["C", 0.1667, 0.3333, 0.1801], ["C", 0.3333, 0.6667, 0.1801], ["C", 0.3333, 0.1667, 0.1801], ["C", 0.5, 0.5, 0.1801], ["C", 0.6667, 0.8333, 0.1801], ["C", 0.5, 1.0, 0.1801], ["C", 0.6667, 0.3333, 0.1801], ["C", 0.8333, 0.6667, 0.1801], ["C", 0.8333, 0.1667, 0.1801], ["Si", 1.0, 0.5, 0.2218], ["Si", 0.1667, 0.8333, 0.2218], ["Si", 0.0, 0.0, 0.2218], ["Si", 0.1667, 0.3333, 0.2218], ["Si", 0.3333, 0.6667, 0.2218], ["Si", 0.3333, 0.1667, 0.2218], ["Si", 0.5, 0.5, 0.2218], ["Si", 0.6667, 0.8333, 0.2218], ["Si", 0.5, 1.0, 0.2218], ["Si", 0.6667, 0.3333, 0.2218], ["Si", 0.8333, 0.6667, 0.2218], ["Si", 0.8333, 0.1667, 0.2218], ["C", 0.1667, 0.6667, 0.2357], ["C", 0.3333, 0.0, 0.2357], ["C", 0.1667, 0.1667, 0.2357], ["C", 0.3333, 0.5, 0.2357], ["C", 0.5, 0.8333, 0.2357], ["C", 0.5, 0.3333, 0.2357], ["C", 0.6667, 0.6667, 0.2357], ["C", 0.8333, 0.0, 0.2357], ["C", 0.6667, 0.1667, 0.2357], ["C", 0.8333, 0.5, 0.2357], ["C", 0.0, 0.8333, 0.2357], ["C", 0.0, 0.3333, 0.2357], ["H", 0.1667, 0.6667, 0.2592], ["H", 0.3333, 0.0, 0.2592], ["H", 0.1667, 0.1667, 0.2592], ["H", 0.3333, 0.5, 0.2592], ["H", 0.5, 0.8333, 0.2592], ["H", 0.5, 0.3333, 0.2592], ["H", 0.6667, 0.6667, 0.2592], ["H", 0.8333, 0.0, 0.2592], ["H", 0.6667, 0.1667, 0.2592], ["H", 0.8333, 0.5, 0.2592], ["H", 0.0, 0.8333, 0.2592], ["H", 0.0, 0.3333, 0.2592], ["O", 0.7417, 0.8214, 0.9085], ["Ho", 0.1473, 0.2036, 0.9285], ["Ho", 0.9469, 0.5051, 0.8998], ["O", 0.5058, 0.0234, 0.6385], ["Ho", 0.5175, 0.3369, 0.9304], ["O", 0.4766, 0.1749, 0.8464], ["O", 0.5099, 0.4882, 0.9645], ["Ge", 0.3684, 0.879, 0.707], ["O", 0.6562, 0.8346, 0.6409], ["O", 0.9136, 0.8623, 0.7603], ["O", 0.7068, 0.0597, 0.8877], ["O", 0.9341, 0.4275, 0.8566], ["Ge", 0.3611, 0.1085, 0.8774], ["O", 0.1517, 0.8389, 0.9612], ["Ho", 0.3883, 0.0271, 0.7992], ["O", 0.6046, 0.0272, 0.8243], ["O", 0.4415, 0.051, 0.6913], ["Ho", 0.7028, 0.2219, 0.8553], ["O", 0.8411, 0.2819, 0.8121], ["O", 0.0118, 0.5178, 0.6415], ["O", 0.6462, 0.4472, 0.7356], ["O", 0.8424, 0.1689, 0.9653], ["Ho", 0.0899, 0.3658, 0.8374], ["Ho", 0.66, 0.6262, 0.8381], ["O", 0.4642, 0.7615, 0.9026], ["O", 0.4321, 0.0494, 0.906], ["O", 0.3488, 0.9436, 0.7418], ["Ge", 0.7861, 0.1976, 0.7772], ["O", 0.6533, 0.318, 0.6412], ["O", 0.7209, 0.2672, 0.7118], ["O", 0.0948, 0.1681, 0.6998], ["Ge", 0.0285, 0.8886, 0.872], ["O", 0.0339, 0.3988, 0.6991], ["O", 0.7795, 0.58, 0.807], ["O", 0.1446, 0.4923, 0.7991], ["Ho", 0.7243, 0.6554, 0.7641], ["O", 0.3345, 0.2367, 0.8966], ["O", 0.8908, 0.3683, 0.7567], ["O", 0.1755, 0.2368, 0.8124], ["O", 0.1924, 0.7444, 0.6981], ["Ge", 0.586, 0.8621, 0.8158], ["O", 0.9142, 0.8652, 0.8429], ["O", 0.2888, 0.3676, 0.7569], ["O", 0.5862, 0.7887, 0.8518], ["O", 0.6053, 0.1224, 0.7684], ["O", 0.4806, 0.476, 0.6401], ["Ge", 0.3835, 0.5653, 0.887], ["Ge", 0.1539, 0.4853, 0.9404], ["O", 0.2554, 0.5969, 0.7444], ["Ge", 0.9653, 0.0053, 0.683], ["O", 0.5066, 0.9928, 0.9625], ["Ge", 0.2584, 0.6555, 0.7812], ["Ho", 0.5098, 0.2046, 0.7325], ["O", 0.5417, 0.5523, 0.8857], ["O", 0.1695, 0.3607, 0.6402], ["O", 0.0162, 0.5003, 0.9627], ["Ho", 0.0943, 0.8437, 0.7465], ["Ho", 0.9396, 0.5273, 0.796], ["O", 0.3376, 0.4725, 0.7004], ["Ho", 0.6478, 0.517, 0.6735], ["Ge", 0.6407, 0.8339, 0.6792], ["O", 0.4153, 0.7931, 0.7982], ["Ho", 0.8524, 0.3193, 0.6703], ["O", 0.6646, 0.7003, 0.6943], ["Ge", 0.6451, 0.8758, 0.8866], ["Ge", 0.4843, 0.1567, 0.6581], ["O", 0.3312, 0.1905, 0.9606], ["Ho", 0.5502, 0.6753, 0.9401], ["Ho", 0.321, 0.845, 0.9328], ["O", 0.2106, 0.9585, 0.8598], ["O", 0.8114, 0.6536, 0.9631], ["O", 0.6847, 0.848, 0.9663], ["O", 0.3371, 0.1569, 0.6382], ["O", 0.9678, 0.7285, 0.8935], ["O", 0.8549, 0.5288, 0.6912], ["O", 0.0095, 0.8831, 0.6988], ["O", 0.1843, 0.8455, 0.6378], ["O", 0.0076, 0.0067, 0.6442], ["Ho", 0.2799, 0.2889, 0.6686], ["O", 0.6541, 0.3086, 0.9629], ["O", 0.7986, 0.9981, 0.6903], ["Ho", 0.6974, 0.1575, 0.934], ["O", 0.0151, 0.0251, 0.9632], ["O", 0.8358, 0.1702, 0.6386], ["O", 0.0265, 0.3399, 0.9157], ["O", 0.9163, 0.6111, 0.7498], ["Ho", 0.2199, 0.5685, 0.6737], ["Ho", 0.9836, 0.9939, 0.7981], ["O", 0.1754, 0.9899, 0.7858], ["O", 0.8199, 0.6581, 0.64], ["O", 0.0444, 0.0104, 0.9001], ["O", 0.4731, 0.8008, 0.6957], ["O", 0.7063, 0.8133, 0.8017], ["O", 0.4773, 0.2873, 0.6852], ["O", 0.3391, 0.6665, 0.9632], ["O", 0.1735, 0.6288, 0.9158], ["O", 0.903, 0.1297, 0.7695], ["O", 0.3149, 0.4752, 0.921], ["Ge", 0.8151, 0.4506, 0.7276], ["O", 0.1691, 0.3539, 0.9656], ["Ho", 0.0594, 0.2966, 0.7359], ["Ho", 0.0163, 0.7322, 0.6673], ["Ho", 0.9324, 0.8339, 0.9355], ["O", 0.2713, 0.5298, 0.8584], ["O", 0.3453, 0.6766, 0.6377], ["O", 0.7076, 0.3307, 0.9022], ["O", 0.5371, 0.6667, 0.7515], ["Ge", 0.3449, 0.3292, 0.7931], ["Ge", 0.3846, 0.5379, 0.7363], ["O", 0.4703, 0.489, 0.8105], ["O", 0.15, 0.733, 0.785], ["O", 0.4327, 0.2366, 0.7805]]}, "structure_after_r2scan": {"lattice_angstrom": [[9.228, 5.328, 0.0], [-9.228, 5.328, 0.0], [0.0, 0.0, 45.411]], "sites_fractional": [["Si", 0.0019, 0.5038, 0.6042], ["Si", 0.1686, 0.8356, 0.6028], ["Si", 0.998, 0.0006, 0.6056], ["Si", 0.1653, 0.3405, 0.604], ["Si", 0.3349, 0.6707, 0.6036], ["Si", 0.3306, 0.1645, 0.6015], ["Si", 0.4937, 0.4974, 0.6045], ["Si", 0.6627, 0.8341, 0.6061], ["Si", 0.5001, 0.0045, 0.603], ["Si", 0.6637, 0.331, 0.603], ["Si", 0.8285, 0.6664, 0.6042], ["Si", 0.8328, 0.1667, 0.6037], ["C", 0.1664, 0.6677, 0.5894], ["C", 0.3333, 0.0013, 0.5885], ["C", 0.1638, 0.1687, 0.5912], ["C", 0.3326, 0.5019, 0.5895], ["C", 0.5014, 0.8379, 0.5904], ["C", 0.4985, 0.3332, 0.5897], ["C", 0.662, 0.6668, 0.5913], ["C", 0.8316, 0.998, 0.5912], ["C", 0.6672, 0.1684, 0.5892], ["C", 0.8315, 0.5001, 0.591], ["C", 0.9974, 0.8343, 0.5908], ["C", 0.9986, 0.3358, 0.5899], ["Si", 0.1664, 0.6662, 0.5481], ["Si", 0.3335, 0.9999, 0.5475], ["Si", 0.1656, 0.1668, 0.5485], ["Si", 0.3332, 0.5003, 0.5482], ["Si", 0.5007, 0.8343, 0.5485], ["Si", 0.5, 0.3334, 0.548], ["Si", 0.6655, 0.667, 0.5488], ["Si", 0.8328, 0.9988, 0.5488], ["Si", 0.6668, 0.167, 0.5479], ["Si", 0.8331, 0.4997, 0.5485], ["Si", 0.999, 0.8336, 0.5486], ["Si", 0.0001, 0.3343, 0.5483], ["C", 0.1667, 0.5, 0.5343], ["C", 0.3333, 0.8333, 0.5343], ["C", 0.1667, 1.0, 0.5343], ["C", 0.3333, 0.3333, 0.5343], ["C", 0.5, 0.6667, 0.5343], ["C", 0.5, 0.1667, 0.5343], ["C", 0.6667, 0.5, 0.5343], ["C", 0.8333, 0.8333, 0.5343], ["C", 0.6667, 1.0, 0.5343], ["C", 0.8333, 0.3333, 0.5343], ["C", 0.0, 0.6667, 0.5343], ["C", 0.0, 0.1667, 0.5343], ["Si", 0.1667, 0.5, 0.4926], ["Si", 0.3333, 0.8333, 0.4926], ["Si", 0.1667, 1.0, 0.4926], ["Si", 0.3333, 0.3333, 0.4926], ["Si", 0.5, 0.6667, 0.4926], ["Si", 0.5, 0.1667, 0.4926], ["Si", 0.6667, 0.5, 0.4926], ["Si", 0.8333, 0.8333, 0.4926], ["Si", 0.6667, 1.0, 0.4926], ["Si", 0.8333, 0.3333, 0.4926], ["Si", 0.0, 0.6667, 0.4926], ["Si", 0.0, 0.1667, 0.4926], ["C", 0.1667, 0.6667, 0.4787], ["C", 0.3333, 0.0, 0.4787], ["C", 0.1667, 0.1667, 0.4787], ["C", 0.3333, 0.5, 0.4787], ["C", 0.5, 0.8333, 0.4787], ["C", 0.5, 0.3333, 0.4787], ["C", 0.6667, 0.6667, 0.4787], ["C", 0.8333, 0.0, 0.4787], ["C", 0.6667, 0.1667, 0.4787], ["C", 0.8333, 0.5, 0.4787], ["C", 0.0, 0.8333, 0.4787], ["C", 0.0, 0.3333, 0.4787], ["Si", 0.1667, 0.6667, 0.4371], ["Si", 0.3333, 0.0, 0.4371], ["Si", 0.1667, 0.1667, 0.4371], ["Si", 0.3333, 0.5, 0.4371], ["Si", 0.5, 0.8333, 0.4371], ["Si", 0.5, 0.3333, 0.4371], ["Si", 0.6667, 0.6667, 0.4371], ["Si", 0.8333, 0.0, 0.4371], ["Si", 0.6667, 0.1667, 0.4371], ["Si", 0.8333, 0.5, 0.4371], ["Si", 0.0, 0.8333, 0.4371], ["Si", 0.0, 0.3333, 0.4371], ["C", 1.0, 0.5, 0.4234], ["C", 0.1667, 0.8333, 0.4234], ["C", 0.0, 0.0, 0.4234], ["C", 0.1667, 0.3333, 0.4234], ["C", 0.3333, 0.6667, 0.4234], ["C", 0.3333, 0.1667, 0.4234], ["C", 0.5, 0.5, 0.4234], ["C", 0.6667, 0.8333, 0.4234], ["C", 0.5, 1.0, 0.4234], ["C", 0.6667, 0.3333, 0.4234], ["C", 0.8333, 0.6667, 0.4234], ["C", 0.8333, 0.1667, 0.4234], ["Si", 1.0, 0.5, 0.3817], ["Si", 0.1667, 0.8333, 0.3817], ["Si", 0.0, 0.0, 0.3817], ["Si", 0.1667, 0.3333, 0.3817], ["Si", 0.3333, 0.6667, 0.3817], ["Si", 0.3333, 0.1667, 0.3817], ["Si", 0.5, 0.5, 0.3817], ["Si", 0.6667, 0.8333, 0.3817], ["Si", 0.5, 1.0, 0.3817], ["Si", 0.6667, 0.3333, 0.3817], ["Si", 0.8333, 0.6667, 0.3817], ["Si", 0.8333, 0.1667, 0.3817], ["C", 0.1667, 0.6667, 0.3678], ["C", 0.3333, 0.0, 0.3678], ["C", 0.1667, 0.1667, 0.3678], ["C", 0.3333, 0.5, 0.3678], ["C", 0.5, 0.8333, 0.3678], ["C", 0.5, 0.3333, 0.3678], ["C", 0.6667, 0.6667, 0.3678], ["C", 0.8333, 0.0, 0.3678], ["C", 0.6667, 0.1667, 0.3678], ["C", 0.8333, 0.5, 0.3678], ["C", 0.0, 0.8333, 0.3678], ["C", 0.0, 0.3333, 0.3678], ["H", 0.1667, 0.6667, 0.3442], ["H", 0.3333, 0.0, 0.3442], ["H", 0.1667, 0.1667, 0.3442], ["H", 0.3333, 0.5, 0.3442], ["H", 0.5, 0.8333, 0.3442], ["H", 0.5, 0.3333, 0.3442], ["H", 0.6667, 0.6667, 0.3442], ["H", 0.8333, 0.0, 0.3442], ["H", 0.6667, 0.1667, 0.3442], ["H", 0.8333, 0.5, 0.3442], ["H", 0.0, 0.8333, 0.3442], ["H", 0.0, 0.3333, 0.3442], ["Si", 0.0003, 0.4956, 0.999], ["Si", 0.1629, 0.8331, 0.9983], ["Si", 0.003, 0.0042, 0.9998], ["Si", 0.1671, 0.3357, 0.0016], ["Si", 0.3344, 0.6672, 0.0006], ["Si", 0.3328, 0.1689, 0.9975], ["Si", 0.5036, 0.4968, 0.0005], ["Si", 0.6749, 0.8343, 0.0012], ["Si", 0.5002, 0.9958, 0.9987], ["Si", 0.6644, 0.3256, 0.999], ["Si", 0.8319, 0.6602, 0.9986], ["Si", 0.8341, 0.1641, 0.0002], ["C", 0.166, 0.6663, 0.0128], ["C", 0.3332, 0.0002, 0.0116], ["C", 0.1692, 0.1688, 0.0135], ["C", 0.3366, 0.501, 0.0137], ["C", 0.5031, 0.8323, 0.0134], ["C", 0.5004, 0.33, 0.0133], ["C", 0.6682, 0.6637, 0.0141], ["C", 0.8371, 0.0009, 0.0146], ["C", 0.6653, 0.1622, 0.0136], ["C", 0.8329, 0.4947, 0.0123], ["C", 0.9978, 0.8323, 0.0127], ["C", 0.9999, 0.3322, 0.0144], ["Si", 0.1662, 0.6666, 0.0549], ["Si", 0.3334, 0.0005, 0.0544], ["Si", 0.1672, 0.1668, 0.0553], ["Si", 0.3342, 0.5005, 0.0555], ["Si", 0.5006, 0.8334, 0.0553], ["Si", 0.4999, 0.3323, 0.0551], ["Si", 0.6671, 0.666, 0.0554], ["Si", 0.8342, 0.0002, 0.0557], ["Si", 0.666, 0.1657, 0.0551], ["Si", 0.8332, 0.4988, 0.0547], ["Si", 0.9992, 0.833, 0.0548], ["Si", 0.9995, 0.3331, 0.0556], ["C", 0.1667, 0.5, 0.0692], ["C", 0.3333, 0.8333, 0.0692], ["C", 0.1667, 1.0, 0.0692], ["C", 0.3333, 0.3333, 0.0692], ["C", 0.5, 0.6667, 0.0692], ["C", 0.5, 0.1667, 0.0692], ["C", 0.6667, 0.5, 0.0692], ["C", 0.8333, 0.8333, 0.0692], ["C", 0.6667, 1.0, 0.0692], ["C", 0.8333, 0.3333, 0.0692], ["C", 0.0, 0.6667, 0.0692], ["C", 0.0, 0.1667, 0.0692], ["Si", 0.1667, 0.5, 0.1109], ["Si", 0.3333, 0.8333, 0.1109], ["Si", 0.1667, 1.0, 0.1109], ["Si", 0.3333, 0.3333, 0.1109], ["Si", 0.5, 0.6667, 0.1109], ["Si", 0.5, 0.1667, 0.1109], ["Si", 0.6667, 0.5, 0.1109], ["Si", 0.8333, 0.8333, 0.1109], ["Si", 0.6667, 1.0, 0.1109], ["Si", 0.8333, 0.3333, 0.1109], ["Si", 0.0, 0.6667, 0.1109], ["Si", 0.0, 0.1667, 0.1109], ["C", 0.1667, 0.6667, 0.1248], ["C", 0.3333, 0.0, 0.1248], ["C", 0.1667, 0.1667, 0.1248], ["C", 0.3333, 0.5, 0.1248], ["C", 0.5, 0.8333, 0.1248], ["C", 0.5, 0.3333, 0.1248], ["C", 0.6667, 0.6667, 0.1248], ["C", 0.8333, 0.0, 0.1248], ["C", 0.6667, 0.1667, 0.1248], ["C", 0.8333, 0.5, 0.1248], ["C", 0.0, 0.8333, 0.1248], ["C", 0.0, 0.3333, 0.1248], ["Si", 0.1667, 0.6667, 0.1663], ["Si", 0.3333, 0.0, 0.1663], ["Si", 0.1667, 0.1667, 0.1663], ["Si", 0.3333, 0.5, 0.1663], ["Si", 0.5, 0.8333, 0.1663], ["Si", 0.5, 0.3333, 0.1663], ["Si", 0.6667, 0.6667, 0.1663], ["Si", 0.8333, 0.0, 0.1663], ["Si", 0.6667, 0.1667, 0.1663], ["Si", 0.8333, 0.5, 0.1663], ["Si", 0.0, 0.8333, 0.1663], ["Si", 0.0, 0.3333, 0.1663], ["C", 1.0, 0.5, 0.1801], ["C", 0.1667, 0.8333, 0.1801], ["C", 0.0, 0.0, 0.1801], ["C", 0.1667, 0.3333, 0.1801], ["C", 0.3333, 0.6667, 0.1801], ["C", 0.3333, 0.1667, 0.1801], ["C", 0.5, 0.5, 0.1801], ["C", 0.6667, 0.8333, 0.1801], ["C", 0.5, 1.0, 0.1801], ["C", 0.6667, 0.3333, 0.1801], ["C", 0.8333, 0.6667, 0.1801], ["C", 0.8333, 0.1667, 0.1801], ["Si", 1.0, 0.5, 0.2218], ["Si", 0.1667, 0.8333, 0.2218], ["Si", 0.0, 0.0, 0.2218], ["Si", 0.1667, 0.3333, 0.2218], ["Si", 0.3333, 0.6667, 0.2218], ["Si", 0.3333, 0.1667, 0.2218], ["Si", 0.5, 0.5, 0.2218], ["Si", 0.6667, 0.8333, 0.2218], ["Si", 0.5, 1.0, 0.2218], ["Si", 0.6667, 0.3333, 0.2218], ["Si", 0.8333, 0.6667, 0.2218], ["Si", 0.8333, 0.1667, 0.2218], ["C", 0.1667, 0.6667, 0.2357], ["C", 0.3333, 0.0, 0.2357], ["C", 0.1667, 0.1667, 0.2357], ["C", 0.3333, 0.5, 0.2357], ["C", 0.5, 0.8333, 0.2357], ["C", 0.5, 0.3333, 0.2357], ["C", 0.6667, 0.6667, 0.2357], ["C", 0.8333, 0.0, 0.2357], ["C", 0.6667, 0.1667, 0.2357], ["C", 0.8333, 0.5, 0.2357], ["C", 0.0, 0.8333, 0.2357], ["C", 0.0, 0.3333, 0.2357], ["H", 0.1667, 0.6667, 0.2592], ["H", 0.3333, 0.0, 0.2592], ["H", 0.1667, 0.1667, 0.2592], ["H", 0.3333, 0.5, 0.2592], ["H", 0.5, 0.8333, 0.2592], ["H", 0.5, 0.3333, 0.2592], ["H", 0.6667, 0.6667, 0.2592], ["H", 0.8333, 0.0, 0.2592], ["H", 0.6667, 0.1667, 0.2592], ["H", 0.8333, 0.5, 0.2592], ["H", 0.0, 0.8333, 0.2592], ["H", 0.0, 0.3333, 0.2592], ["O", 0.7073, 0.8041, 0.9073], ["Ho", 0.1435, 0.1896, 0.929], ["Ho", 0.924, 0.5093, 0.9042], ["O", 0.5038, 0.0259, 0.6392], ["Ho", 0.5075, 0.332, 0.9316], ["O", 0.4604, 0.1404, 0.8452], ["O", 0.5122, 0.4934, 0.9637], ["Ge", 0.363, 0.8782, 0.7071], ["O", 0.6586, 0.8311, 0.6428], ["O", 0.8978, 0.8703, 0.7565], ["O", 0.6863, 0.048, 0.887], ["O", 0.9171, 0.4106, 0.864], ["Ge", 0.3468, 0.0867, 0.8772], ["O", 0.1558, 0.835, 0.9624], ["Ho", 0.3505, 0.0267, 0.797], ["O", 0.68, 0.055, 0.8192], ["O", 0.4179, 0.0486, 0.6911], ["Ho", 0.6977, 0.2233, 0.8578], ["O", 0.8325, 0.3186, 0.8136], ["O", 0.0063, 0.5111, 0.6414], ["O", 0.6471, 0.4406, 0.7348], ["O", 0.8298, 0.159, 0.9648], ["Ho", 0.0666, 0.371, 0.8366], ["Ho", 0.6097, 0.5998, 0.8305], ["O", 0.4407, 0.7438, 0.9001], ["O", 0.4143, 0.0211, 0.9047], ["O", 0.3353, 0.9461, 0.7411], ["Ge", 0.7554, 0.1908, 0.7845], ["O", 0.6505, 0.3183, 0.6412], ["O", 0.7135, 0.2516, 0.7112], ["O", 0.0999, 0.1633, 0.6991], ["Ge", 0.0042, 0.8809, 0.8726], ["O", 0.0174, 0.3872, 0.7001], ["O", 0.7534, 0.5774, 0.8008], ["O", 0.1359, 0.5192, 0.8015], ["Ho", 0.7132, 0.6562, 0.7565], ["O", 0.3285, 0.2187, 0.8971], ["O", 0.8721, 0.3621, 0.7574], ["O", 0.1239, 0.2212, 0.8106], ["O", 0.196, 0.7356, 0.6959], ["Ge", 0.5874, 0.8703, 0.8129], ["O", 0.8981, 0.8648, 0.8424], ["O", 0.2142, 0.3501, 0.7553], ["O", 0.5706, 0.7902, 0.8484], ["O", 0.5804, 0.1395, 0.773], ["O", 0.4814, 0.4779, 0.6405], ["Ge", 0.3685, 0.5484, 0.885], ["Ge", 0.1318, 0.4582, 0.939], ["O", 0.2642, 0.6348, 0.7461], ["Ge", 0.9735, 0.004, 0.6811], ["O", 0.4987, 0.9824, 0.9619], ["Ge", 0.2542, 0.6779, 0.783], ["Ho", 0.5026, 0.2038, 0.732], ["O", 0.5247, 0.54, 0.878], ["O", 0.1682, 0.3568, 0.6403], ["O", 0.0058, 0.4848, 0.9625], ["Ho", 0.0811, 0.8522, 0.7452], ["Ho", 0.9287, 0.5413, 0.7916], ["O", 0.3281, 0.48, 0.6997], ["Ho", 0.6486, 0.5227, 0.6734], ["Ge", 0.647, 0.8388, 0.6814], ["O", 0.4124, 0.8239, 0.8001], ["Ho", 0.84, 0.3146, 0.6694], ["O", 0.6673, 0.7032, 0.6979], ["Ge", 0.6187, 0.8631, 0.8844], ["Ge", 0.4792, 0.1577, 0.6583], ["O", 0.33, 0.1878, 0.961], ["Ho", 0.5197, 0.6708, 0.9409], ["Ho", 0.3033, 0.8285, 0.9332], ["O", 0.1864, 0.9466, 0.8603], ["O", 0.826, 0.6502, 0.9626], ["O", 0.6926, 0.8326, 0.9652], ["O", 0.3333, 0.1595, 0.6386], ["O", 0.9422, 0.7219, 0.8948], ["O", 0.8463, 0.5184, 0.6903], ["O", 0.0103, 0.8776, 0.6974], ["O", 0.1766, 0.8425, 0.6379], ["O", 0.0079, 0.0062, 0.6429], ["Ho", 0.2853, 0.2969, 0.6693], ["O", 0.6478, 0.3025, 0.9627], ["O", 0.8116, 0.0024, 0.6918], ["Ho", 0.6804, 0.1444, 0.9345], ["O", 0.0128, 0.0196, 0.9634], ["O", 0.8331, 0.1669, 0.6389], ["O", 0.0186, 0.3094, 0.9161], ["O", 0.9174, 0.6176, 0.7465], ["Ho", 0.2013, 0.5517, 0.6716], ["Ho", 0.9475, 0.9818, 0.7978], ["O", 0.1447, 0.9934, 0.7847], ["O", 0.8208, 0.658, 0.6405], ["O", 0.0191, 0.0012, 0.9009], ["O", 0.4958, 0.8302, 0.6996], ["O", 0.6784, 0.7915, 0.7976], ["O", 0.4816, 0.2945, 0.6852], ["O", 0.3379, 0.6697, 0.9636], ["O", 0.1541, 0.6074, 0.9163], ["O", 0.8581, 0.1139, 0.7719], ["O", 0.3115, 0.4637, 0.9199], ["Ge", 0.8125, 0.4403, 0.727], ["O", 0.1695, 0.3485, 0.9653], ["Ho", 0.989, 0.2374, 0.7326], ["Ho", 0.0151, 0.7223, 0.6676], ["Ho", 0.8858, 0.8337, 0.9362], ["O", 0.2498, 0.5205, 0.8582], ["O", 0.3415, 0.6745, 0.6387], ["O", 0.6875, 0.3191, 0.9032], ["O", 0.4964, 0.6031, 0.7548], ["Ge", 0.288, 0.3102, 0.7896], ["Ge", 0.3379, 0.5208, 0.7372], ["O", 0.4091, 0.4575, 0.8105], ["O", 0.1471, 0.7584, 0.7855], ["O", 0.3846, 0.23, 0.7748]]}, "definitions": "The barrier for holes is the channel's valence edge less the insulator's, and that for electrons is the insulator's conduction edge less the channel's. By our own rule, the glass's valence edge passes over one filled level for every 20 anions, which in oxides usually puts it 0.2 to 0.7 eV under the highest, and with nitrogen can put it further. Its conduction edge passes over up to as many empty levels that are spread over fewer than ten atoms.", "run_times": ["r²SCAN and HSE06 on the channel's crystal in our DFT code (8 atoms): 8 s on 16 vCPUs (Intel Xeon).", "melt, quench and vibrations of the glass with PET-MAD, 6 runs (108 atoms): 1,065 to 2,475 s each on 4 vCPUs (AMD EPYC, Intel Xeon).", "r²SCAN relaxation of the glass in our DFT code, 6 runs (108 atoms): 215 to 814 s each on 16 vCPUs (Intel Xeon).", "levels of the glass in our DFT code, once with HSE06 and twice with dielectric-dependent PBE0, 6 runs (108 atoms): 336 to 1,143 s each on 16 vCPUs (AMD EPYC, Intel Xeon).", "melt and quench of the insulator on the channel with PET-MAD, 10 runs (280 atoms): 883 to 1,682 s each on 16 vCPUs (AMD EPYC, Intel Xeon).", "r²SCAN relaxation of the stack in our DFT code, 10 runs (376 atoms): 383 to 910 s each on 16 vCPUs (Intel Xeon)."]}